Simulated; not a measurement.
{"reaction": "SiH3(NHiPr) → SiH3 + NHiPr", "what": "Loss of NHiPr from (isopropylamino)silane as a radical, in the gas", "ligands": {"NHiPr": "isopropylamido"}, "about": "Each species is calculated as one uncharged molecule in vacuum, in its lowest form found, whatever its form in a real solid, liquid or vapour. Molecules are chosen to fill series, and some have never been made.", "series": ["Loss of X from SiH3X as a radical, in the gas", "Loss of NHiPr from Si(NHiPr)Z3 as a radical, in the gas"], "method": {"program": "The DFT code, in Gaussian basis sets, with all electrons and scalar relativity (X2C).", "structures": "Shapes, conformers and spins were searched with the learned potential OrbMol-v2. The lowest few of each spin were then relaxed in PBE0-D3(BJ), which also gave the harmonic vibrations. That used x2c-TZVPPall on C and H, and the energies' basis on other atoms.", "energies": "Single points on those structures, each with a search for lower electronic states, in x2c-TZVPPall (quadruple zeta from K on) with added diffuse functions, and with no counterpoise correction. Open shells are unrestricted, and so is a singlet where that lowers it. Each species has the spin that is lowest in ωB97M-V, which is the main method. ωB97M(2) is a double hybrid.", "CCSD(T)": "On restricted Hartree–Fock orbitals, in x2c-TZVPPall, plus MP2's change on going to x2c-QZVPPall with added diffuse functions. Hf to Hg instead have cc-pwCVTZ-PP and cc-pwCVQZ-PP, with core potentials. The valence is correlated, with any shells just under it, and the rest is frozen. It isn't extrapolated to a complete basis.", "thermal_terms": "An ideal gas at 1 bar, of rigid rotors with PBE0-D3(BJ)'s unscaled harmonic vibrations. The entropy of modes under about 100 cm⁻¹ is damped by Grimme's formula. Only one conformer counts, so entropies and free energies of floppy molecules are rough. All the methods share these terms, and the spin–orbit shift.", "charges_and_bond_orders": "Intrinsic charges and spin populations come from the DFT code's own form of intrinsic atomic orbitals, and bond orders are Wiberg–Mayer indices in similar orbitals.", "spin_orbit_coupling": "Only degenerate radicals' first-order lowering is counted, from their PBE0 orbitals, or for a free atom from the DFT code's built-in PBE atom."}, "check_against_measurements": "This reaction counts as unchecked, as the check had too few cases like it. On 36 measured main-group bond enthalpies (nearly all to H, halogens or alkyls, and none of them to Ga or In), ωB97M-V is off by a mean of 10 kJ/mol (3.1%), and passes the marks that were set beforehand.", "check_of_the_search": "Of 139 random reactions that were searched again, with 2.5 times the effort and other random starts, 0 of 263 species and 2 of 32 saddles came out over 4 kJ/mol lower. The largest fall in a barrier was 41 kJ/mol (13%). The reaction enthalpies moved by a mean of 0.1 kJ/mol (0.04%). That leaves out 1 whose repeat hadn't ended.", "products_less_reactants": {"enthalpy_at_298_K_kJ_per_mol": {"ωB97M-V": 407.3, "PBE0-D3(BJ)": 384.6, "r²SCAN-D4": 370.8, "ωB97M(2)": 409.3, "CCSD(T)": 402.7}, "agreement": "The 5 values agree on its sign. They span 39 kJ/mol, or 9% of ωB97M-V's.", "its_parts_kJ_per_mol": {"ωB97M-V electronic energy": 424.6, "spin–orbit shift": 0.0, "PBE0-D3(BJ) zero-point energy": -21.5, "heating to 298 K": 4.3}, "PBE0-D3(BJ)_entropy_at_298_K_J_per_mol_K": 169, "ωB97M-V_Gibbs_energy_at_1_bar_kJ_per_mol": {"298 K": 357, "500 K": 321, "700 K": 286}, "D3(BJ)_dispersion's_part_of_PBE0's_value_kJ_per_mol": 8.9}, "the_broken_bond_in_PBE0-D3(BJ)": {"ligand": "NHiPr", "distances_Å": {"Si–N": 1.714}, "bond_order": 0.91, "relaxed_force_constant_N_per_m": 410, "ligand's_intrinsic_charge_e": -0.34, "ligand's_Bader_charge_e": -0.77, "electronic_energy_to_part_the_unrelaxed_fragments_kJ_per_mol": 409, "their_relaxation_afterwards_kJ_per_mol": {"the rest": -2, "the ligand": -7}}, "ceilings_on_the_rate": {"method": "A rough ceiling, as no path was searched: the equilibrium constant, times the rate at which the two products would rejoin if every collision of hard spheres 5 Å across did so, and at most kT/h. A barrier to rejoining, a change of spin or the need to line up makes the real rate lower, perhaps by powers of ten. It's the forward rate alone, in the high-pressure limit, so a small molecule at a reactor's pressure can be far slower, and a surface far faster. The rates aren't checked against measurements, and an error of 10 kJ/mol changes one 8-fold at 300 °C. The methods share their entropies, whose error can be tenfold too, and isn't in the spread.", "200 °C": {"log10_of_the_rate_per_s": {"ωB97M-V": -26.1, "PBE0-D3(BJ)": -23.6, "r²SCAN-D4": -22.0, "ωB97M(2)": -26.3, "CCSD(T)": -25.6}, "spread_across_methods_in_powers_of_ten": 4.3, "in_ωB97M-V": {"set_by": "the products' parting", "ΔH_kJ_per_mol": 407, "log10_of_the_prefactor_of_exp(−ΔH/RT)_per_s": 18.9}}, "300 °C": {"log10_of_the_rate_per_s": {"ωB97M-V": -18.2, "PBE0-D3(BJ)": -16.2, "r²SCAN-D4": -14.9, "ωB97M(2)": -18.4, "CCSD(T)": -17.8}, "spread_across_methods_in_powers_of_ten": 3.5, "in_ωB97M-V": {"set_by": "the products' parting", "ΔH_kJ_per_mol": 407, "log10_of_the_prefactor_of_exp(−ΔH/RT)_per_s": 18.8}}, "400 °C": {"log10_of_the_rate_per_s": {"ωB97M-V": -12.7, "PBE0-D3(BJ)": -10.9, "r²SCAN-D4": -9.9, "ωB97M(2)": -12.9, "CCSD(T)": -12.3}, "spread_across_methods_in_powers_of_ten": 3.0, "in_ωB97M-V": {"set_by": "the products' parting", "ΔH_kJ_per_mol": 406, "log10_of_the_prefactor_of_exp(−ΔH/RT)_per_s": 18.8}}}, "species": [{"species": "SiH3(NHiPr)", "name": "(isopropylamino)silane", "formula": "C3H11NSi", "spin": "singlet", "starts_relaxed": {"by the learned potential": 24, "by DFT, until clearly higher": 3}, "in_PBE0-D3(BJ)": {"bonds_to_the_centre": [{"ligand": "H", "count": 2, "distances_Å": {"Si–H": 1.485}, "bond_order": 0.96, "relaxed_force_constant_N_per_m": 283, "ligand's_intrinsic_charge_e": -0.13}, {"ligand": "H", "count": 1, "distances_Å": {"Si–H": 1.495}, "bond_order": 0.89, "relaxed_force_constant_N_per_m": 266, "ligand's_intrinsic_charge_e": -0.17}, {"ligand": "NHiPr", "count": 1, "distances_Å": {"Si–N": 1.714}, "bond_order": 0.91, "relaxed_force_constant_N_per_m": 410, "ligand's_intrinsic_charge_e": -0.34}], "angles_degrees": {"H–Si–H": [107, 108, 111], "H–Si–N": [107, 109, 116]}, "centre's_charge_e": {"intrinsic": 0.79, "Bader": 2.83}, "dipole_moment_D": 1.26, "highest_filled_level_eV": -6.77, "orbital_gap_eV": 6.54, "zero_point_energy_kJ_per_mol": 355.5, "entropy_at_298_K_J_per_mol_K": 360, "strongest_harmonic_infrared_bands_[cm⁻¹,km/mol]": [[962, 179], [986, 123], [2158, 162], [2208, 95], [2225, 123]], "atoms_Å": "Si 0.000 0.000 0.000; H -0.281 -1.399 0.411; H -0.510 0.179 -1.394; H 1.464 0.254 -0.050; C -1.567 3.186 0.318; C -0.533 2.478 1.185; C -0.554 3.004 2.610; N -0.694 1.033 1.180; H -1.394 4.264 0.294; H -1.541 2.811 -0.706; H -2.572 3.015 0.714; H 0.460 2.680 0.764; H 0.217 2.522 3.211; H -0.397 4.084 2.635; H -1.524 2.799 3.074; H -1.534 0.726 1.646"}}, {"species": "SiH3", "name": "silyl radical", "formula": "H3Si", "spin": "doublet", "⟨S²⟩_in_ωB97M-V": 0.751, "starts_relaxed": {"by the learned potential": 16, "by DFT, until clearly higher": 3}, "in_PBE0-D3(BJ)": {"bonds_to_the_centre": [{"ligand": "H", "count": 3, "distances_Å": {"Si–H": 1.485}, "bond_order": 0.98, "relaxed_force_constant_N_per_m": 282, "ligand's_intrinsic_charge_e": -0.1}], "angles_degrees": {"H–Si–H": [111]}, "centre's_charge_e": {"intrinsic": 0.3, "Bader": 2.0}, "centre's_intrinsic_spin_population": 1.01, "dipole_moment_D": 0.01, "highest_filled_level_eV": -6.4, "orbital_gap_eV": 3.84, "zero_point_energy_kJ_per_mol": 55.4, "entropy_at_298_K_J_per_mol_K": 217, "strongest_harmonic_infrared_bands_[cm⁻¹,km/mol]": [[746, 54], [925, 114], [2195, 7], [2235, 209]], "atoms_Å": "Si 0.000 0.000 0.000; H 1.078 -0.775 -0.666; H 0.330 1.447 0.047; H -0.283 -0.531 1.358"}}, {"species": "NHiPr", "name": "isopropylaminyl radical", "formula": "C3H8N", "smiles": "CC(C)[NH]", "spin": "doublet", "⟨S²⟩_in_ωB97M-V": 0.754}], "run_times": ["search over shapes, conformers and spins, with the learned potential OrbMol-v2, 3 runs (4 to 16 atoms): 11 to 35 s each on 4 vCPUs (AMD EPYC).", "PBE0-D3(BJ) relaxations and vibrations, in the DFT code, 3 runs (4 to 16 atoms): 10 to 50 s each on 4 vCPUs (AMD EPYC).", "single points in four functionals, with PBE0's charges and bond orders, in the DFT code, 3 runs (4 to 16 atoms): 11 to 74 s each on 4 vCPUs (AMD EPYC).", "CCSD(T) in a triple-zeta basis, and MP2 in a quadruple-zeta one, in the DFT code (16 atoms): 45 s on 16 vCPUs (AMD EPYC).", "CCSD(T) in a triple-zeta basis, and MP2 in a quadruple-zeta one, in the DFT code (4 atoms): 4 s on 4 vCPUs (AMD EPYC).", "CCSD(T) in a triple-zeta basis, and MP2 in a quadruple-zeta one, in the DFT code (12 atoms): 126 s on 8 vCPUs (AMD EPYC).", "PBE0-D3(BJ) single points of the two unrelaxed fragments, in the DFT code (12 atoms): 6 s on 4 vCPUs (AMD EPYC)."]}